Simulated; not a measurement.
{"formula": "Zr6PtSn2", "space_group": "P-62m", "property": "relaxed structure and formation energy", "method": {"name": "r²SCAN", "program": "dft", "known_error": "On alloys and other crystals with few anions or none in our tests, it missed measured formation enthalpies by 0.05 eV per atom and volumes by 1.5% on average. Its competing phases and elements may have used any of our builds. Put on one zero, their energies agreed within 0.13 meV per atom in nine of ten, but about one magnetic run in fifty ended in another state."}, "notes": ["A learned potential took the relaxation's first steps, and DFT finished it. No distortion of lower symmetry was looked for, except any that an order of spins or orbitals brings, so the crystal may be unstable against one.", "The values with spin–orbit coupling rest on a further run, with no atom moved. All the others leave it out.", "The hull is built from a list of measured and predicted phases of these elements, in the same method. Most of those were relaxed by a learned potential and then loosely by DFT, which in a few left the potential's cell as it was.", "In our tests the cohesive energies of 22 transition metals missed by 0.4 eV per atom on average, and a compound carries its elements' errors in proportion.", "The states at the Fermi level are averaged over about 0.1 eV.", "A label such as Zr1 counts that element's sites, in the structure's order.", "The formation energy is relative to ω-Zr (lower in r²SCAN than its usual form), fcc Pt and grey Sn.", "Our list of phases has no other structure of this formula, so none was compared.", "r²SCAN puts grey tin, the reference for Sn, about 0.1 eV per atom too far below white tin, the metal (against the real difference in Mehl et al., arXiv:2010.07168). So a metal's formation energy can be about 0.1 eV too high for each Sn atom, as our fit to measured intermetallics also finds, with a wide scatter. That changes its energy above the hull only where elemental Sn is a competing phase."], "structure": {"cell": {"a": 7.997, "c": 3.6}, "sites": [["Zr", "3f", 0.4013, 0, 0], ["Zr", "3g", 0.7466, 0, 0.5], ["Pt", "1a", 0, 0, 0], ["Sn", "2d", "1/3", "2/3", 0.5]], "relaxed_in": "r²SCAN", "before_relaxation": {"source": "a calculated one from the Open Quantum Materials Database", "space_group": "P-62m", "cell": {"a": 8.019, "c": 3.592}, "sites": [["Zr", "3f", 0.3999, 0, 0], ["Zr", "3g", 0.7444, 0, 0.5], ["Pt", "1a", 0, 0, 0], ["Sn", "2d", "1/3", "2/3", 0.5]]}}, "values": {"formation_energy_eV_per_atom": -0.66, "energy_above_hull_meV_per_atom": 0, "cohesive_energy_eV_per_atom": 5.81, "band_gap_eV": 0.0, "states_at_fermi_level_per_eV_per_atom": 0.78, "unenhanced_sommerfeld_coefficient_mJ_per_K2_per_mol_of_atoms": 1.83, "density_g_per_cm3": 8.16, "volume_Å3_per_atom": 22.15, "magnetic_order": "none", "formation_energy_with_spin_orbit_eV_per_atom": -0.663, "band_gap_with_spin_orbit_eV": 0.0, "states_at_fermi_level_with_spin_orbit_per_eV_per_atom": 0.79, "dimensions_of_bonding": 3, "is_polar": false, "nearest_neighbours_Å": {"Zr–Pt": 2.71, "Zr–Sn": 3.03}, "neighbours": {"Zr1": "4 Sn at 3.03 Å, 1 Pt at 3.21 Å and 8 Zr (2 at 3.30, 4 at 3.34 and 2 at 3.60 Å)", "Zr2": "2 Pt at 2.71 Å (83° apart), 2 Sn at 3.04 Å and 10 Zr at 3.30 to 3.60 Å", "Pt": "9 Zr (6 at 2.71 and 3 at 3.21 Å)", "Sn": "9 Zr (6 at 3.03 and 3 at 3.04 Å) and 2 Sn at 3.60 Å"}, "shortest_distances_of_other_pairs_Å": {"Pt–Pt": 3.6}, "lowest_mixture_of_other_formulas": [{"formula": "Zr5Sn3", "space_group": "P6_3/mcm", "share_of_atoms": 0.593, "formation_energy_eV_per_atom": -0.633, "structure_is_from": "the Materials Project"}, {"formula": "Zr3Pt", "space_group": "I-42m", "share_of_atoms": 0.296, "formation_energy_eV_per_atom": -0.63, "structure_is_from": "our own calculations"}, {"formula": "Zr2Pt", "space_group": "I4/mcm", "share_of_atoms": 0.111, "formation_energy_eV_per_atom": -0.825, "structure_is_by_analogy": true}], "energy_above_that_mixture_meV_per_atom": -6}, "notes_on_the_results": {"notes": ["The relaxed crystal is itself among the listed phases, one from OQMD.", "No lower state came from starting with parallel or opposed spins."]}, "run_times": {"relaxation_and_ground_state": ["The learned potential PET-MAD, first guess at the structure, which DFT may not use (9 atoms): 16 s on 4 vCPUs (AMD EPYC).", "r²SCAN single point, 10 runs (9 atoms): from 13 s (250 k-points, light settings) to 40 s (250 k-points, spin-polarised, light settings) on 4 vCPUs (AMD EPYC), summing to 3.8 min.", "r²SCAN single point, 2 runs (18 atoms, spin-polarised, light settings): 20 s (5×5×5 k-mesh) and 45 s (180 k-points) on 16 vCPUs (AMD EPYC).", "r²SCAN relaxation (9 atoms, 275 k-points, 5 steps): 26 s on 4 vCPUs (AMD EPYC).", "r²SCAN single point with band energies (9 atoms, 275 k-points, bands at 132 k-points): 10 s on 16 vCPUs (AMD EPYC).", "r²SCAN single point with density of states (9 atoms, 128 k-points, 1,024-point k-mesh for the density of states): 20 s on 4 vCPUs (AMD EPYC).", "r²SCAN+SOC single point with density of states (9 atoms, 128 k-points, 1,024-point k-mesh for the density of states): 24 s on 16 vCPUs (AMD EPYC).", "Together these used 46 vCPU-minutes."]}}